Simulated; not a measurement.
{"formula": "Ba3WO6", "space_group": "P-1", "property": "band gap under pressure", "method": {"name": "r²SCAN, from cells of slightly less and more volume with the shape and atoms relaxed, at 0 K", "program": "dft", "known_error": "In our tests of r²SCAN on nine mostly stiff crystals without moments, the gap's dE/d ln V was on average 1.0 eV from the measured one and its dE/dP 7 meV per GPa, though a soft crystal's error per GPa can be many times that."}, "notes": ["The slopes leave out spin–orbit coupling, which can change them.", "The remaining notes are on the crystal's structure and ground state.", "In a wide-gap oxide of Ti, V, Nb, Ta, Mo or W, the gap in r²SCAN is typically 0 to 15% below the measured edge of absorption, by our tests."], "caution": "Some of these results are doubtful; see the notes after them.", "structure": {"cell": {"a": 6.063, "b": 6.54, "c": 8.786, "alpha": 93.57, "beta": 90.07, "gamma": 90.28}, "sites": [["Ba", "2i", 0.2461, 0.2056, 0.2422], ["Ba", "2i", 0.2461, 0.7226, 0.4989], ["Ba", "2i", 0.2488, 0.6782, 0.0348], ["W", "2i", 0.2541, 0.2776, 0.7358], ["O", "2i", 0.0042, 0.4679, 0.7291], ["O", "2i", 0.069, 0.0519, 0.6858], ["O", "2i", 0.1975, 0.2668, 0.9531], ["O", "2i", 0.3074, 0.3223, 0.5255], ["O", "2i", 0.4427, 0.5228, 0.7912], ["O", "2i", 0.4832, 0.8803, 0.2571]], "relaxed_in": "r²SCAN", "starting_structure": "a calculated one from the Materials Project"}, "values": {"gap_slope_with_pressure_meV_per_GPa": 11.5, "gap_slope_with_log_volume_eV": -0.94, "least_direct_gap_slope_with_log_volume_eV": -1.55, "hydrostatic_bulk_modulus_GPa": 81.4}, "ground_state": {"method": "r²SCAN", "program": "dft", "energy_above_hull_meV_per_atom": 37, "band_gap_eV": 3.3, "band_gap_with_spin_orbit_eV": 3.28, "magnetic_order": "none"}, "notes_on_the_results": {"notes": ["With 2% less and more volume (steps of 0.02 in ln V), and the shape and atoms relaxed, the pressure changes by +1.72 and −1.54 GPa, which is a bulk modulus of 81.4 GPa. Each 1% of volume changes a by 0.23%, b by 0.52% and c by 0.25%, and the angles too.", "The r²SCAN gap changes by +20 meV when squeezed and by −17 meV when stretched, so dE/d ln V is −0.94 eV and dE/dP is 11.5 meV per GPa.", "The least direct gap changes by +33 meV when squeezed and by −29 meV when stretched, so its dE/d ln V is −1.55 eV and its dE/dP is 19.0 meV per GPa.", "A slope of under 1 eV in the volume is within the method's error, so even its sign is unsure.", "The remaining notes are on the crystal's structure and ground state.", "The crystal's relaxation began in space group P1 with 20 atoms in the primitive cell, and ended within 0.03 Å of the higher symmetry of space group P-1.", "The crystal lies 37 meV per atom above another structure of this formula, one built by analogy with a form of Sr₃WO₆, in space group P1."]}, "run_times": {"this_property": ["r²SCAN relaxation in a fixed cell, 11 runs (20 atoms, 108 k-points): from 19 s (1 step) to 2.2 min (6 steps) on 16 vCPUs, summing to 15 min.", "r²SCAN single point with band energies, 3 runs (20 atoms, bands at 67 k-points): from 18 s (32 k-points) to 24 s (24 k-points) on 16 vCPUs (Intel Xeon), summing to 63 s.", "Together these used 4.3 vCPU-hours."]}}